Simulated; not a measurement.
{"formula": "SrWF6", "space_group": "R-3", "property": "Bader charges", "method": {"name": "r²SCAN+U (U = 3 eV on W), with Bader's analysis of the density", "program": "our DFT code", "known_error": "In our tests on over 100 crystals, our DFT code's and VASP's mean charges of an element differed by 0.01 e in the median, and by about 0.3 e at most, in perchlorates, where our DFT code's match a calculation with all the electrons."}, "notes": ["A Bader charge is not an oxidation state: in a salt it's usually smaller, and in an alloy it also counts how the atoms share the space.", "Our own script averages the atoms' charges, and gives any maximum of the density on a bond between two like atoms of a non-metal or metalloid to those atoms.", "The values leave out spin–orbit coupling.", "The remaining notes are on the crystal's structure and ground state.", "The gap in r²SCAN+U may be too narrow, but a U on Mo or W can also open a gap in a crystal that is really a metal.", "The magnetic orders were compared without spin–orbit coupling, which is strong on W, and can change which is lowest.", "r²SCAN+U can choose the wrong magnetic order, or give one to a crystal that really has none."], "caution": "The crystal's structure or ground state is in some doubt; see the notes after the results.", "structure": {"cell": {"a": 5.52, "c": 15.954}, "sites": [["Sr", "3a", 0, 0, 0], ["W", "3b", 0, 0, 0.5], ["F", "18f", 0.0415, 0.3889, 0.2419]], "relaxed_in": "r²SCAN+U (U = 3 eV on W)", "starting_structure": "a guess, made by putting other elements into another crystal's structure, and relaxing or resizing it with learned potentials"}, "values": {"mean_charges_e": {"Sr": 1.77, "W": 2.77, "F": -0.76}, "mean_basin_volumes_Å3": {"Sr": 17.9, "W": 11.4, "F": 17.6}}, "ground_state": {"method": "r²SCAN+U", "program": "our DFT code", "energy_above_hull_meV_per_atom": 0, "magnetic_order": "ferromagnetic", "kind_of_order_is_decided_in_this_method": false}, "notes_on_the_results": {"notes": ["The basins leave out 4% of the cell, where the density is under 0.001 electrons per bohr³.", "The remaining notes are on the crystal's structure and ground state.", "The magnetic order is undecided, since the lowest states are too close to rank with confidence.", "The gap depends on the order: in r²SCAN+U and on the same k-points, another state, with opposed spins and no net moment, has a gap that is 0.13 eV wider."]}, "run_times": {"this_property": ["Our DFT code, r²SCAN+U single point with Bader charges (8 atoms, 392 k-points, spin-polarised): 21 s on 16 vCPUs (AMD EPYC)."]}}